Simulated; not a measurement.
{"title": "PH₂C(CH₃)₃(g) → PH₂* + C(CH₃)₃*, at the two atoms of one dimer (bare Ge and bare Ge) on otherwise H-covered Ge(001)-2×1", "sort": "dissociative adsorption", "process": "epitaxy on Ge from the vapour, or its doping, pretreatment or contamination", "equation": "PH₂C(CH₃)₃(g) → PH₂* + C(CH₃)₃*", "surface": "H-covered Ge(001)-2×1: rows of dimers, eight to a cell. Each dangling bond bears H, except at the reacting site. The site is the two atoms of one dimer (Ge and Ge), which are bare. What it costs to uncover a site isn't counted. In the equation, * marks a group on the surface.", "molecules": ["tert-butylphosphine"], "series": [{"series": "dissociative adsorption, as the reaction changes (crystal: Ge; face: (001)-2×1; cover of the other sites: H; at the two atoms of one dimer (bare Ge and bare Ge))", "what_changes": "the reaction", "here": "PH₂C(CH₃)₃(g) → PH₂* + C(CH₃)₃*"}, {"series": "dissociative adsorption, as the crystal changes (reaction: PH₂C(CH₃)₃(g) → PH₂* + C(CH₃)₃*; face: (001)-2×1; cover of the other sites: H; site: the two atoms of one dimer)", "what_changes": "the crystal", "here": "Ge, at the two atoms of one dimer (bare Ge and bare Ge)"}, {"series": "dissociative adsorption, as the face changes (reaction: PH₂C(CH₃)₃(g) → PH₂* + C(CH₃)₃*; crystal: Ge; cover of the other sites: H)", "what_changes": "the face", "here": "(001)-2×1, at the two atoms of one dimer (bare Ge and bare Ge)"}], "method": {"slab": "The slab has 7 atomic layers, and was built at the bulk's r²SCAN+rVV10 lattice constants. Its lowest two layers are held, as is the underside's ending of H. The top's reconstruction and cover were chosen, and weren't tested against others. For this record DFT relaxed all but the 64 held atoms of the slab's 158 (Ge₁₁₂H₄₆), in a periodic cell of 16.00 by 16.00 Å at 90° (2.56 nm²) that is 27.5 Å high.", "dft": "Plane-wave PAW DFT in our DFT code, with a cutoff of 510 eV (around which the plane waves fade out), the single k-point (0.25, 0.25), Gaussian smearing of 0.02 eV and a dipole correction. Each gas is one molecule in a box, at the same cutoff. Structures were converged on r²SCAN+rVV10's own forces, to 0.03 eV/Å unless a doubt says otherwise, by our optimiser, in which a learned potential only chooses the next point. Each energy is then a single point with a search for lower electronic states, magnetic ones included. The values in HSE06-D3(BJ), rev-vdW-DF2, RPBE and ωB97M-V are such single points on r²SCAN+rVV10's structures, and not those methods' own minima or saddles. RPBE has no dispersion term, so can put a state that dispersion binds, as it does a large adsorbed molecule, far too high.", "search": "Paths were searched with the potential PET-MAD (PET-MAD-S 1.6, learned from r²SCAN without spin), with D3(BJ) added. From 2 choices of reacting atoms it relaxed 336 poses with the bonds half made, tried to climb from 58 of them to saddles, and drove the bonds from 30 other starts, and found 9 paths, repeats included. 3 of the lowest paths were then tried in DFT. A path, or another reaction altogether, may exist.", "warnings": "The optimiser's points go through the program's interface for dynamics, which can warn of a trajectory's energy whenever the search jumps to an unrelated structure. A real change of electronic state at a given structure shows against its single point, and is then listed as a doubt."}, "known_errors": ["This sort of step missed our check against measurements. Against 3 measured activation energies of hydrides' and HCl's sticking on Si(001) and Ge(001), with zero-point terms added and the lowest of our mechanisms for each, r²SCAN+rVV10 was off by 0.33 eV on average (98% of their mean size), and too low in each. On the same structures the error was 0.26 eV (77%) in HSE06-D3(BJ), 0.21 eV (62%) in rev-vdW-DF2, 0.19 eV (57%) in RPBE. An apparent activation energy of sticking is only a rough measure of the saddle's energy from the gas.", "In 94 random steps of this kind, a second search with two to four times the tries found a path more than 0.1 eV lower, or one with no barrier, in 6, where barriers averaged 1.0 eV. Six slower ones hadn't ended, and neither search can find a mechanism that wasn't among its routes.", "On our structures, mostly of non-metals, VASP's single points repeated 133 of r²SCAN+rVV10's barriers to 0.008 eV on average (1% of their mean size), and 159 reaction energies to 0.012 eV (1%). A finer k-mesh moved such values by under 0.01 eV on average (under 1%), and by 0.17 eV at most.", "Energies are electronic ones, extrapolated to no smearing, with no zero-point, thermal or entropy terms and no spin–orbit coupling. They hold for this slab and coverage, and the slab's size wasn't varied for this case."], "reacting_bonds": {"where_the_product's_search_began": "PH₂ goes to a surface Ge atom and C(CH₃)₃ to the other", "bonds_to_form": ["P159–Ge11", "C160–Ge12"], "bonds_to_break": ["P159–C160"]}, "outcome": "No path for this step was found, so the barrier is unknown. One search ended thus: “It reacted in another way first.” The product is the lowest that a separate search with the potential found, relaxed by DFT.", "values": [{"quantity": "barrier", "definition": "No path was found.", "eV": null}, {"quantity": "adsorption energy", "definition": "The energy of the adsorbed complex less that of the reactants apart. It's negative where the gas binds. In that state Ge11–P159 formed already, though none of the step's bonds has parted. Only places near the reacting sites were searched.", "eV": {"r²SCAN+rVV10": -1.51, "HSE06-D3(BJ)": -1.67, "rev-vdW-DF2": -1.3, "RPBE": -0.49}, "agreement": "The slab's 3 methods with dispersion agree on the sign, and span 0.37 eV, or 25% of r²SCAN+rVV10's value. RPBE, without dispersion, has the same sign as r²SCAN+rVV10."}, {"quantity": "reaction energy", "definition": "The energy of the surface after the step less that of the reactants apart. It's negative where the step releases energy.", "eV": {"r²SCAN+rVV10": -2.06, "HSE06-D3(BJ)": -2.22, "rev-vdW-DF2": -1.65, "RPBE": -0.74}, "agreement": "The slab's 3 methods with dispersion agree on the sign, and span 0.57 eV, or 28% of r²SCAN+rVV10's value. RPBE, without dispersion, has the same sign as r²SCAN+rVV10."}], "states": {"about": "All of these are r²SCAN+rVV10's, unless a key names another method. An atom's number is its place in the cell, and a bonded neighbour is any atom within about 1.3 times the sum of the covalent radii, which at a saddle can be a mere contact. Energies count from the surface before the step, with any arriving gas far away. Stiff vibrations are the harmonic ones above 1300 cm⁻¹, of the atoms around the reacting bonds alone. Bader's charges are left out where their basins were doubtful, and on a slab with covalent bonds between like atoms, where their signs can mislead. Löwdin's are on another scale, and are too positive by the electrons that their orbitals miss, as their mean shows. A slab's gap and edges are those of the whole thin slab at its k-points, surface states and underside included, so they aren't the material's own. Those points omit Γ, so they can overstate even the slab's gap, and serve only to compare states. Where a molecule has no bound empty level, its LUMO is a state of its box. The dipole is the whole cell's, and is positive where its positive end is on top.", "in_order": [{"state": "the surface before the step", "is": "a minimum", "bonded_neighbours_Å": {"Ge11": "Ge23 2.43, Ge27 2.44, Ge12 2.50", "Ge12": "Ge11 2.50, Ge28 2.52, Ge24 2.52"}, "loewdin_charges_e": {"Ge11": 0.21, "Ge12": -0.1, "mean of all atoms": 0.03}, "gap_eV": {"r²SCAN+rVV10": 1.12, "HSE06-D3(BJ)": 1.5}, "band_edges_from_the_vacuum_eV": {"r²SCAN+rVV10": {"highest_filled": -5.08, "lowest_empty": -3.97}, "HSE06-D3(BJ)": {"highest_filled": -5.24, "lowest_empty": -3.74}}, "dipole_e_Å": 0.15}, {"state": "the arriving gas", "is": "a molecule of PC₄H₁₁", "lengths_Å": {"P159–C160": 1.88}, "stiff_vibrations_per_cm": [2367, 2375], "bonded_neighbours_Å": {"P159": "H174 1.42, H173 1.42, C160 1.88", "C160": "C165 1.53, C169 1.53, C161 1.53, P159 1.88"}, "loewdin_charges_e": {"P159": 0.2, "C160": -0.04, "mean of all atoms": 0.03}, "homo_lumo_gap_eV": {"r²SCAN+rVV10": 5.8, "HSE06-D3(BJ)": 6.06}}, {"state": "the adsorbed complex", "is": "a minimum off the path, the lowest that was found with the gas whole, which may lie at another site", "energy_eV": -1.51, "lengths_Å": {"P159–C160": 1.85, "P159–Ge11": 2.37, "P159–Ge27": 3.56}, "stiff_vibrations_per_cm": [2416, 2443], "bonded_neighbours_Å": {"Ge11": "P159 2.37, Ge23 2.46, Ge27 2.47, Ge12 2.59", "Ge27": "Ge43 2.44, Ge15 2.45, Ge11 2.47, Ge42 2.48", "P159": "H173 1.41, H174 1.41, C160 1.85, Ge11 2.37", "C160": "C161 1.53, C169 1.53, C165 1.53, P159 1.85"}, "loewdin_charges_e": {"Ge11": 0.02, "Ge27": -0.03, "P159": 0.6, "C160": -0.05, "mean of all atoms": 0.03}, "gap_eV": {"r²SCAN+rVV10": 1.7, "HSE06-D3(BJ)": 2.08}, "dipole_e_Å": 0.91}, {"state": "the surface after the step", "is": "a minimum", "energy_eV": -2.06, "lengths_Å": {"P159–Ge11": 2.34, "C160–Ge12": 2.01, "P159–C160": 4.28}, "stiff_vibrations_per_cm": [2357, 2373], "bonded_neighbours_Å": {"Ge11": "P159 2.34, Ge27 2.45, Ge23 2.45, Ge12 2.51", "Ge12": "C160 2.01, Ge24 2.47, Ge28 2.47, Ge11 2.51", "P159": "H173 1.42, H174 1.42, Ge11 2.34", "C160": "C165 1.52, C169 1.52, C161 1.53, Ge12 2.01"}, "loewdin_charges_e": {"Ge11": 0.08, "Ge12": 0.24, "P159": -0.01, "C160": -0.05, "mean of all atoms": 0.03}, "gap_eV": {"r²SCAN+rVV10": 1.77, "HSE06-D3(BJ)": 2.16}, "band_edges_from_the_vacuum_eV": {"r²SCAN+rVV10": {"highest_filled": -5.02, "lowest_empty": -3.25}, "HSE06-D3(BJ)": {"highest_filled": -5.21, "lowest_empty": -3.04}}, "dipole_e_Å": 0.31}]}, "structures": {"about": "Positions in Å of the reacting groups and the atoms that hold them, with the vacuum along +z. The slab is periodic in its plane, so two bonded atoms may be printed a cell apart. The minima and saddles are r²SCAN+rVV10's.", "the surface before the step": "Ge11 9.09 8.00 14.96; Ge12 11.47 8.00 15.73; Ge23 8.09 5.96 14.08; Ge24 11.89 6.10 14.13; Ge27 8.09 10.04 14.08; Ge28 11.89 9.90 14.13", "the surface after the step": "Ge11 8.70 8.01 15.34; Ge12 11.21 7.99 15.43; Ge23 8.11 6.00 14.06; Ge24 11.86 6.02 14.09; Ge27 8.12 10.00 14.05; Ge28 11.88 9.98 14.13; P159 7.68 8.21 17.44; C160 11.95 7.88 17.30; C161 11.11 6.89 18.11; H162 11.01 5.92 17.62; H163 11.59 6.72 19.08; H164 10.11 7.28 18.31; C165 13.39 7.40 17.18; H166 13.86 7.38 18.17; H167 13.46 6.39 16.77; H168 13.98 8.07 16.55; C169 11.90 9.25 17.95; H170 12.23 9.18 18.99; H171 12.56 9.96 17.44; H172 10.89 9.67 17.96; H173 7.63 6.81 17.69; H174 6.37 8.23 16.87"}, "run_times": ["relaxations with the learned potential PET-MAD and D3(BJ) (158 atoms): 27 s on 8 vCPUs (Intel Xeon).", "search for the step's paths with the learned potential PET-MAD and D3(BJ), 2 runs (174 atoms): 4,404 to 14,080 s each on 16 vCPUs (AMD EPYC).", "r²SCAN+rVV10 relaxation in our DFT code, with the learned potential PET-MAD choosing the steps, 8 runs (158 to 174 atoms): 108 to 867 s each on 16 vCPUs (AMD EPYC, AMD EPYC 9755, Intel Xeon).", "r²SCAN+rVV10 single point in our DFT code, with a search for lower electronic states, 8 runs (158 to 174 atoms): 299 to 981 s each on 16 vCPUs (AMD EPYC, Intel Xeon, Intel Xeon 6975P-C).", "r²SCAN+rVV10 relaxation of a molecule in our DFT code, with the learned potential PET-MAD choosing the steps (16 atoms): 19 s on 8 vCPUs (AMD EPYC).", "r²SCAN+rVV10 single point of a molecule in our DFT code, with a search for lower electronic states (16 atoms): 26 s on 8 vCPUs (AMD EPYC).", "r²SCAN+rVV10 search for saddles and their ends in our DFT code, with the learned potential PET-MAD choosing the steps, 2 runs (174 atoms): 18,865 to 21,789 s each on 16 vCPUs (Intel Xeon, Intel Xeon 6975P-C).", "search for the lowest product with the learned potential PET-MAD and D3(BJ) (174 atoms): 570 s on 16 vCPUs (AMD EPYC).", "rev-vdW-DF2 single point of a molecule in our DFT code, with a search for lower electronic states (16 atoms): 16 s on 8 vCPUs (AMD EPYC).", "RPBE single point of a molecule in our DFT code, with a search for lower electronic states (16 atoms): 11 s on 8 vCPUs (AMD EPYC).", "HSE06-D3(BJ) single point of a molecule in our DFT code, with a search for lower electronic states (16 atoms): 23 s on 8 vCPUs (AMD EPYC).", "rev-vdW-DF2 single point in our DFT code, with a search for lower electronic states, 4 runs (158 to 174 atoms): 143 to 373 s each on 16 vCPUs (AMD EPYC, AMD EPYC 9755).", "RPBE single point in our DFT code, with a search for lower electronic states, 4 runs (158 to 174 atoms): 138 to 349 s each on 16 vCPUs (AMD EPYC, AMD EPYC 9755).", "HSE06-D3(BJ) single point in our DFT code, with a search for lower electronic states (158 atoms): 40 s on one H200.", "HSE06-D3(BJ) single point in our DFT code, with a search for lower electronic states, 3 runs (174 atoms): 44 to 56 s each on one H100.", "r²SCAN+rVV10 force constants by finite differences in our DFT code, 4 runs (158 to 174 atoms): 803 to 4,526 s each on 16 vCPUs (AMD EPYC, AMD EPYC 9755, Intel Xeon 6975P-C).", "r²SCAN+rVV10 force constants by finite differences in our DFT code (16 atoms): 229 s on 8 vCPUs (AMD EPYC).", "ωB97M-V single point in our DFT code, with a search for lower electronic states, 2 runs (174 atoms): 143 s each on one H100."]}